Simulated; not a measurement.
{"formula": "Y3CTe2", "space_group": "C2/c", "property": "plasma frequency and Fermi velocity", "method": {"name": "r²SCAN+rVV10", "program": "The DFT code and BoltzTraP2 26.3.1", "known_error": "In our tests on 28 metals, its plasma frequencies missed the measured ones by 13% in the median and were mostly too high, most of all in the magnets Fe and FeSn, at 1.7 and 2.6 times the measured."}, "notes": ["BoltzTraP2 interpolated the bands from 4460 irreducible k-points. The sums over the Fermi surface are at 300 K, without spin–orbit coupling. The plasma frequency is Drude's, unscreened. All electrons are taken to have one mean free path λ, which isn't calculated. Correlations that make electrons heavier are left out."], "values": {"plasma_frequency_eV": 2.9, "rms_fermi_velocity_1e5_m_per_s": 4.61, "resistivity_times_mean_free_path_1e-16_ohm_m2": 28.3, "lowest_plasma_frequency_eV": 2.04, "highest_plasma_frequency_eV": 3.31, "resistivity_times_mean_free_path_along_best_axis_1e-16_ohm_m2": 22.1, "resistivity_times_mean_free_path_along_worst_axis_1e-16_ohm_m2": 50.2}, "structure": {"cell": {"a": 13.564, "b": 5.919, "c": 7.743, "beta": 106.55}, "sites": [["Y", "4e", 0, 0.0459, 0.25], ["Y", "8f", 0.1241, 0.4998, 0.5622], ["C", "4e", 0, 0.4654, 0.25], ["Te", "8f", 0.1794, 0.0002, 0.0897]], "relaxed_in": "r²SCAN+rVV10", "starting_structure": "a calculated one from the Alexandria database"}, "ground_state": {"method": "r²SCAN+rVV10", "program": "dft", "energy_above_hull_meV_per_atom": 64, "magnetic_order": "none"}, "notes_on_the_results": {"notes": ["The plasma frequency is 3.31 eV along b, 3.17 at 3° from c and 2.04 at 3° from the normal to the bc plane, with a root mean square of 2.90. On their own k-mesh, these sums have 0.37 states per eV and atom at the Fermi level.", "The resistivity times λ is 22.1 × 10⁻¹⁶ Ω m² along b, 24.5 at 3° from c and 50.2 at 3° from the normal to the bc plane, with a harmonic mean of 28.3."]}, "run_times": {"this_property": ["r²SCAN+rVV10 single point with band energies, 11 runs (12 atoms, 192 k-points): from 8 s (bands at 72 k-points) to 62 s (bands at 1,487 k-points) on 16 vCPUs (AMD EPYC), summing to 7.0 min.", "BoltzTraP2, band interpolation and Boltzmann transport, 4 runs (12 atoms): from 2 s (4 bands, 72 irreducible k-points) to 8 s (5 bands, 1,414 irreducible k-points) on 4 vCPUs (Intel Xeon), summing to 15 s.", "BoltzTraP2, band interpolation and Boltzmann transport (12 atoms, 5 bands, 4,460 irreducible k-points): 55 s on 32 vCPUs (AMD EPYC).", "Together these used 2.4 vCPU-hours."]}}